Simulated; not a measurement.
{"formula": "RbCrF6", "space_group": "R-3", "property": "magnetic ground state among collinear orders", "method": {"name": "r²SCAN+U (U = 1 eV on Cr)", "program": "dft", "known_error": "On oxides and halides with a U in our tests, it told rightly whether a magnet has a net moment or is an antiferromagnet in 158 of 184, missed measured ordered moments by 0.3 μB on average, and gave an order to 10 of 11 that really have none. Its competing phases and elements may have used one too. Put on one zero, their energies agreed within 0.13 meV per atom in nine of ten, but about one magnetic run in fifty ended in another state."}, "notes": ["The moments are spins alone, and a site's is that within a sphere whose radius is about 0.4 of its atom's shortest bond.", "In our tests on five chlorides and bromides, the gap in r²SCAN with a U was up to 1.5 eV too narrow. We have tested no fluoride, whose gap may be several eV too narrow."], "caution": "Some of these results are doubtful; see the notes after them.", "structure": {"cell": {"a": 7.46, "c": 7.44}, "sites": [["Rb", "3a", 0, 0, 0], ["Cr", "3b", 0, 0, 0.5], ["F", "18f", 0.0591, 0.2165, 0.6371]], "relaxed_in": "r²SCAN+U (U = 1 eV on Cr)", "starting_structure": "a calculated one from the Materials Project"}, "values": {"magnetic_order": "ferromagnetic", "kind_of_order_is_decided_in_this_method": false, "net_moment_μB_per_formula_unit": 1.0, "magnetisation_T": 0.098, "site_moments_μB": {"Cr": 0.87}, "list_of_orders": [{"order": "parallel spins", "energy_meV_per_magnetic_atom": 0}, {"order": "spins opposed in 1/3 of the Cr–Cr pairs at 4.97 Å", "energy_meV_per_magnetic_atom": 0.1}, {"order": "spins opposed in half of the Cr–Cr pairs at 4.97 Å", "energy_meV_per_magnetic_atom": 0.2}, {"order": "spins opposed in 2/3 of the Cr–Cr pairs at 4.97 Å", "energy_meV_per_magnetic_atom": 0.2}, {"order": "spins opposed in all of the Cr–Cr pairs at 4.97 Å", "energy_meV_per_magnetic_atom": 0.2}]}, "ground_state": {"method": "r²SCAN+U", "program": "dft", "energy_above_hull_meV_per_atom": 0}, "notes_on_the_results": {"notes": ["By their coarse meshes of k-points, the list's energies can be several meV off.", "The lowest orders that were compared lie within 1 meV per magnetic atom of each other, so in this method the crystal would order only below about 10 K, if at all, unless other pairs of spins couple more strongly.", "The magnetic order is undecided, since the lowest states are too close to rank with confidence. One of them has opposed spins and no net moment, and the values are for another.", "This is the lowest state found from six collinear starts. The list's distances and energies, per Cr, are from rougher runs with fewer k-points, on the structure relaxed from parallel spins. With the full k-points, and relaxed only where that promised a gain, the best other state lies 0.1 meV per Cr higher. In the rougher runs, an opposed order at +0.2 meV per Cr has a gap in r²SCAN+U that is 0.19 eV wider than parallel spins'. The list leaves out the state without moments, which lies at +781.", "The electrons with a U may settle in several states, and this is the lowest that a search found in this cell."]}}